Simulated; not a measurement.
{"formula": "Y6FeSb2", "space_group": "P-62m", "property": "magnetic moments under pressure", "method": {"name": "r²SCAN+rVV10, from cells of slightly less and more volume with the shape and atoms relaxed, at 0 K", "program": "dft", "known_error": "In our tests of r²SCAN on three strongly magnetic metals, the net moment's fall with pressure was within 12% of the measured one in two of them, but three times too small in YFe₂, and in 29 crystals whose d ln m/d ln V was 1 or more, another meta-GGA found no magnetic order in half, and typically differed by a factor of two in the rest."}, "notes": ["The values leave out spin–orbit coupling.", "The remaining notes are on the crystal's structure and ground state.", "r²SCAN puts the magnetic metals Cr, Fe and Co too low in energy beside many of their compounds, so one that has been made can seem unstable, most of all where that element is among its competing phases.", "r²SCAN+rVV10 can give a metal moments that are too large, or that the real one lacks, and can choose the wrong order."], "caution": "Some of these results are doubtful; see the notes after them.", "values": {"log_moment_slope_with_log_volume": 1.09, "hydrostatic_bulk_modulus_GPa": 62.7}, "structure": {"cell": {"a": 8.22, "c": 4.176}, "sites": [["Y", "3f", 0.4043, 0, 0], ["Y", "3g", 0.7608, 0, 0.5], ["Fe", "1a", 0, 0, 0], ["Sb", "2d", "1/3", "2/3", 0.5]], "relaxed_in": "r²SCAN+rVV10", "starting_structure": "a measured one from the Crystallography Open Database"}, "ground_state": {"method": "r²SCAN+rVV10", "program": "dft", "energy_above_hull_meV_per_atom": 28, "magnetic_order": "ferrimagnetic"}, "notes_on_the_results": {"notes": ["With 2% less and more volume (steps of 0.02 in ln V), and the shape and atoms relaxed, in the same magnetic order, the pressure changes by +1.30 and −1.21 GPa, which is a bulk modulus of 62.7 GPa. Each 1% of volume changes a by 0.28% and c by 0.43%.", "The integral of the spin density's size, which is 0.72 μB per atom, changes by −2.05% when squeezed and by +2.30% when stretched, so d ln m/d ln V is 1.09. The net moment changes by −0.030 and +0.052 μB per formula unit.", "Its elastic constants didn't settle whether the structure is mechanically stable, and these results are for it with its symmetry kept."]}, "run_times": {"this_property": ["r²SCAN+rVV10 relaxation in a fixed cell, 7 runs (9 atoms, 432 k-points, spin-polarised): from 1.8 min (2 steps) to 2.1 min (3 steps) on 16 vCPUs (AMD EPYC), summing to 13 min."]}}